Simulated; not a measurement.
{"fragment": "Cu(cyclo[CCHCHCHCH])", "formula": "CuC5H4", "face": "Cu(111)", "about": "Part of a network of reactions for the thermal atomic layer deposition of Cu on itself. The slab was cut from the crystal at rev-vdW-DF2's lattice (a = 3.608 Å), and is 6.2 Å thick, with its lowest 50% of atoms held. In rev-vdW-DF2's tests of this slab with Cl, CO and an adatom, a finer k-mesh than the energies' moved an energy of adsorption by up to 0.02 eV (1.4%), a wider cell (where the site was the same) by 0.03 eV (2.2%), and more held layers by 0.04 eV (3.0%), where the percentages are of those energies' mean size.", "method": "Plane-wave PAW DFT. rev-vdW-DF2 made the structures and vibrations, from starts that learned potentials proposed, and r²SCAN+rVV10, optB88-vdW and RPBE are single points on those structures. optB88-vdW is close kin to rev-vdW-DF2, so their agreement shows little, and RPBE has no dispersion, so it binds large fragments too weakly. A star marks what is adsorbed. Each fragment is alone in its cell on a clean face, where a film that grows is crowded and rough. Energies are electronic, with no zero-point energy unless they say so. The slab is Cu64, with its lowest 32 atoms held, in a cell of 0.90 nm² by 22.5 Å, with a dipole correction. Its k-mesh is 2×2 shifted for structures and 4×4 shifted for energies, which are extrapolated from a Gaussian smearing of 0.2 eV. Each energy had a search for lower electronic states. rev-vdW-DF2's also tested for a magnet, and the other methods have spin only where it found one. Free molecules and solids were relaxed in rev-vdW-DF2 too, in cells and meshes of their own, and each method has one cutoff for them and the slab. Atoms count as bonded within 1.22 times the sum of their covalent radii plus 0.1 Å, and hollows of different stacking aren't told apart. Wavenumbers are with the slab held still, so by the reduced mass the stretch of a bond to one of its atoms is too low, by up to about half where that atom is much the lighter.", "search": "The learned potential PET-MAD relaxed 112 starts, which were made by docking it at random sites. It then tried 96 changes to the lowest. Another learned potential relaxed 144 more starts. DFT relaxed 5 of the proposed structures.", "known_errors": ["Against 9 binding energies of H, O and small molecules on Ru, Rh and Ir, derived from measurements, the mean absolute error was 0.33 eV (29% of the mean size) in rev-vdW-DF2, 0.49 (43%) in r²SCAN+rVV10, 0.33 (29%) in optB88-vdW and 0.29 (25%) in RPBE. In rev-vdW-DF2, all of them were too strong. RPBE's error is mostly that of NH₃ and two alkanes, which it binds too weakly or not at all. In rev-vdW-DF2, 7 differences between them of over 0.2 eV (0.61 on average) were 25% off, and 100% had the right sign. So rev-vdW-DF2 missed our pass mark (0.2 eV and 25%, with differences under 50% off and 85% right in sign). Trends between faces are barely tested. No measured case had a halogen, a precursor or a large ligand, or was on Mo or a compound.", "In all 26 whole reactions that were checked against tabulated enthalpies (of metal halides, carbonyls and RuO₄), all four methods put the way from the gaseous precursor to the film too far uphill, by a mean 1.6 to 1.9 eV a molecule (47% to 57% of the mean size). Their spread doesn't show this error, and how it's shared among the steps is unknown.", "A random 75 early fragments were searched again, about three times as hard and from another seed. In rev-vdW-DF2 that found a state over 0.1 eV lower (3% of a mean formation energy) in 6 of them, by at most 0.8 eV. The larger ones among them had had about 50 to 65 starts on PET-MAD, where later ones have 112."], "formation_energy_eV": {"reaction": "Cu(solid) + 5 CH4(g) → Cu(cyclo[CCHCHCHCH])* + 8 H2(g)", "rev-vdW-DF2": 6.76, "r²SCAN+rVV10": 7.27, "optB88-vdW": 6.74, "RPBE": 8.41, "range": "1.67 eV, 23% of their mean size (0.53 eV without RPBE)", "signs": "agree"}, "in_rev-vdW-DF2": {"bonded": "Cu to 3 Cu; C to 1 Cu (×3)", "bonds_to_the_slab_Å": {"Cu1–Cu(s)": [2.4, 2.41, 2.56], "C2–Cu(s)": [2.13], "C5–Cu(s)": [2.23], "C7–Cu(s)": [2.25]}, "own_bonds_Å": {"Cu1–C2": 1.91, "C2–C3": 1.44, "C3–C5": 1.43, "C5–C7": 1.44, "C2–C9": 1.45, "C7–C9": 1.43}, "bader_charge_e": -0.34, "bader_charges_e": {"Cu1": 0.24, "C2": -0.3, "C3": -0.12, "C5": -0.13, "C7": -0.13, "C9": -0.12}, "work_function_eV": {"clean": 5.02, "with_it": 4.44}, "d_band_centre_of_the_bonded_atoms_when_clean_eV": -2.44, "largest_move_of_a_slab_atom_Å": 0.12, "wavenumbers_cm-1": "40 64 83 162 179 196 218 246 287 574 575 733 740 793 805 820 828 981 996 1026 1076 1140 1244 1278 1341 1355 3066 3066 3096 3108", "poses_and_their_eV_above_it_on_the_structures_mesh": [["Cu to 3 Cu; C to 1 Cu (×4)", -0.02], ["Cu to 3 Cu; C to 1 Cu (×3)", -0.02], ["Cu to 3 Cu; C to 1 Cu (×3)", 0.0], ["Cu to 3 Cu; C to 1 Cu (×4)", 0.02], ["Cu to 3 Cu; C to 3 Cu; C to 1 Cu (×2)", 0.14]], "structure_Å": "Cu1 0.00 0.00 1.90; C2 1.65 -0.94 2.13; C3 2.98 -0.37 2.17; H4 3.19 0.69 2.32; C5 3.94 -1.42 2.27; H6 4.98 -1.30 2.60; C7 3.23 -2.67 2.27; H8 3.65 -3.62 2.60; C9 1.84 -2.37 2.18; H10 1.04 -3.10 2.33; Cu(s) -1.04 -0.93 -0.05; Cu(s) 0.29 1.37 -0.05; Cu(s) 1.49 -0.86 0.01; Cu(s) 4.16 -0.88 0.11; Cu(s) 2.85 -3.15 0.11"}, "notes_on_the_results": {"doubts": ["It has a ring that lies on the slab, and holds its Cu by only one carbon, so it's well on the way to splitting."]}, "run_times": ["a search for a fragment's poses with the learned potential PET-MAD (74 atoms): 891 s on 16 vCPUs (AMD EPYC).", "relaxations with a learned potential, and not DFT (74 atoms): 29 s on one shared H100.", "rev-vdW-DF2 relaxation of a slab, 6 runs (64 to 74 atoms): 33 to 676 s each on 16 vCPUs (AMD EPYC, Intel Xeon).", "rev-vdW-DF2 single point on a slab, with a search for lower electronic states, 4 runs (64 to 74 atoms): 61 to 524 s each on 16 vCPUs (AMD EPYC, Intel Xeon).", "r²SCAN+rVV10 single point on a slab, with a search for lower electronic states, 2 runs (64 to 74 atoms): 156 to 164 s each on 16 vCPUs (AMD EPYC).", "optB88-vdW single point on a slab, with a search for lower electronic states, 2 runs (64 to 74 atoms): 51 to 89 s each on 16 vCPUs (AMD EPYC).", "RPBE single point on a slab, with a search for lower electronic states, 2 runs (64 to 74 atoms): 42 to 71 s each on 16 vCPUs (AMD EPYC, Intel Xeon).", "rev-vdW-DF2 force constants of an adsorbate by finite differences in the DFT code, 2 runs (74 atoms): 421 to 897 s each on 16 vCPUs (AMD EPYC, Intel Xeon)."]}